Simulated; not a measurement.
{"material": "amorphous SiO₂/largely crystalline HfO₂ with an oxide layer of 50% Ga and 50% Lu", "family": "dipole layers between amorphous silica and largely crystalline hafnia", "design": {"dopant": "Ga", "codopant": "Lu", "share": 50}, "added_cations_1e14_per_cm2": {"Ga": 3.63, "Lu": 3.63}, "method": "Learned potentials made this structure. NEP89 quenched the two films, and PET-MAD relaxed them, and then, with every mass set to 25 u, melted the middle of the stack at 5000 K, held it at 3200 K for 4.5 ps, cooled it to 1400 K in 9 ps and then to 100 K, and relaxed it. r²SCAN at 500 eV (PAW, Γ point, dipole correction) then relaxed it for up to 12 steps, towards 0.12 eV/Å. Atoms tagged 0 stayed where the potentials put them, and those tagged 2 moved as one body. The undoped stacks' and crystalline oxides' values were calculated beforehand in the DFT code, with the same PAW files. A threshold shift is the vacuum step of a blank, which is the same stack with a layer of HfO₂, less this stack's.", "check_against_measurements": "This method missed its check: for six elements, differences between mean shifts were 0.32 V off, where 0.25 was allowed and predicting no change gives 0.44. That supports a large change's direction, and not its size. The other quantities are unchecked. No measured shift was compared for Ga. No measured shift was compared for Lu.", "limits": "There is no silicon channel, gate metal or fixed charge, and the layer was put at the interface by hand. The potentials have no explicit long-range electrostatics. PET-MAD's energies favour large dipoles more than r²SCAN's do, so it probably exaggerates differences between layers. The slab's free faces can set its gap. The melt's height is fixed by an assumed volume for each oxide, which the added thickness mostly repeats.", "note": "This is one small glass. Its step scatters from glass to glass by 0.6 to 1.2 V, depending on the layer, so only the mean of many is a prediction. A state's shares are as the DFT code divides it among the atoms, and another division would give other shares.", "zero_of_the_shifts": "The blank only adds HfO₂ to HfO₂, which should shift nothing, yet its vacuum step lies 0.26 ± 0.05 V from that of the stack with no layer, for an unknown cause. So the zero of these shifts is unsure by about that much, and those from the blank were mostly more negative than the measured ones.", "threshold_shift_of_all_cells_V": {"mean": 0.022, "standard_error": 0.071, "cells": 127, "mean_from_the_stack_with_no_layer": 0.288}, "r2SCAN": {"vacuum_step_hafnia_less_silica_eV": -1.047, "slab_gap_eV": 4.3, "highest_filled_state_shares": {"Si": 0.0, "O": 0.95, "Hf": 0.04, "Ga": 0.0, "Lu": 0.0}, "lowest_empty_state_shares": {"Si": 0.02, "O": 0.48, "Hf": 0.44, "Ga": 0.03, "Lu": 0.03}, "threshold_shift_V": -0.372, "largest_force_left_eV_per_angstrom": 0.118, "dopants": {"Ga": {"effective_coordination_number": 4.15, "oxygen_bond_angstrom": 1.872, "share_of_its_oxygens_on_Si": 0.31, "share_of_its_oxygens_on_Hf": 0.69}, "Lu": {"effective_coordination_number": 5.18, "oxygen_bond_angstrom": 2.225, "share_of_its_oxygens_on_Si": 0.55, "share_of_its_oxygens_on_Hf": 0.45}}, "Si_O_Si_bridges": 41, "oxygens_on_one_Si": 14, "O_O_bonds": 0}, "structure_from_the_learned_potentials": {"cell_angstrom": [10.5, 10.5, 29.0], "elements": "Si O O Si Si Si Si O O Si Si O Si O O O O O O Si O O Si O O O O Si O Si O Si O O O O O O Si O O O Si O Si O Si Si O Si O Si Si O O Si O O O O O O O Si O Si O O O O O O O O O Hf Hf Hf O O O Hf O Hf O Hf O Hf Hf Hf O O O Hf O O Hf Hf O O Hf Hf O O O Hf O O Hf O O Hf O O O O O Hf Hf O O Hf O O Hf O O Hf Hf O O O O O O O O O O O Hf O O O O Ga O O O Lu O O O O Lu Ga O Ga Lu O Lu O O Ga", "tags": "00011000001101010111011001100101111101110100111110001101111001001010101012121222221222212211211211212121112211121121212211221222211121121121112211111111111111111111", "positions_angstrom": [[0.76, 0.581, 6.089], [4.452, 4.374, 8.255], [8.65, 3.185, 6.978], [3.741, 3.669, 12.267], [8.641, 5.37, 10.274], [4.683, 7.5, 6.788], [5.706, 1.906, 6.181], [0.191, 9.733, 6.796], [2.17, 0.05, 5.436], [8.631, 1.666, 6.389], [5.209, 7.317, 11.973], [4.253, 7.155, 10.666], [9.533, 9.768, 7.938], [5.944, 1.027, 16.194], [4.379, 6.017, 6.175], [0.841, 1.283, 13.7], [1.183, 1.844, 7.014], [7.895, 10.342, 11.075], [9.415, 6.142, 11.459], [6.578, 4.43, 12.221], [5.341, 3.475, 5.917], [5.752, 10.13, 9.492], [7.181, 5.026, 15.01], [3.704, 10.429, 7.691], [3.813, 7.754, 8.144], [5.295, 0.401, 11.954], [1.951, 8.32, 10.114], [9.352, 4.511, 7.582], [2.787, 3.875, 6.278], [0.94, 5.848, 16.304], [4.206, 8.718, 5.798], [9.836, 1.824, 13.383], [10.013, 10.192, 9.46], [8.001, 6.34, 14.511], [9.717, 1.47, 11.748], [6.294, 8.458, 11.563], [7.197, 1.58, 5.638], [4.415, 7.712, 13.274], [3.155, 4.438, 9.268], [3.088, 8.305, 15.887], [8.646, 0.603, 7.631], [3.586, 4.075, 10.734], [1.56, 3.396, 7.225], [2.054, 3.38, 8.771], [3.116, 7.326, 9.546], [0.65, 6.312, 14.765], [1.543, 8.902, 11.594], [3.707, 0.795, 11.514], [0.084, 4.629, 16.837], [7.62, 7.162, 7.937], [9.89, 1.242, 5.396], [4.726, 0.668, 8.721], [6.335, 9.955, 11.006], [3.235, 2.073, 12.428], [8.622, 8.436, 7.934], [9.511, 0.036, 10.981], [7.623, 6.507, 9.483], [3.83, 1.245, 9.955], [5.999, 5.916, 12.21], [9.582, 4.357, 9.178], [0.354, 4.46, 6.946], [10.45, 9.405, 11.771], [4.675, 0.869, 5.462], [4.265, 4.461, 6.63], [7.62, 4.263, 11.014], [3.661, 10.243, 6.066], [2.448, 5.89, 9.245], [8.454, 5.859, 7.353], [1.515, 7.782, 12.752], [5.608, 1.663, 7.798], [5.368, 3.313, 12.296], [6.298, 7.531, 7.05], [10.125, 4.877, 19.939], [6.664, 1.422, 23.602], [8.047, 10.282, 17.661], [5.226, 1.421, 22.076], [6.553, 1.11, 18.188], [10.482, 4.917, 22.072], [6.338, 10.17, 21.789], [9.109, 4.916, 23.54], [3.812, 6.677, 21.597], [10.476, 1.421, 22.073], [5.038, 4.876, 19.988], [5.224, 8.423, 22.082], [3.81, 10.174, 21.594], [7.811, 10.17, 23.174], [9.07, 3.161, 21.589], [1.695, 8.838, 17.241], [7.814, 6.669, 23.174], [7.815, 3.166, 23.172], [5.803, 5.308, 15.798], [3.959, 2.823, 14.88], [3.853, 8.426, 23.554], [8.789, 3.155, 19.513], [10.337, 1.656, 19.743], [9.064, 6.671, 21.59], [3.839, 10.158, 19.417], [9.066, 10.024, 19.463], [1.412, 8.422, 23.601], [7.097, 3.033, 18.262], [2.561, 6.671, 23.179], [4.702, 9.607, 16.07], [6.347, 3.17, 21.781], [1.122, 0.058, 15.993], [0.173, 10.036, 18.139], [1.066, 1.376, 18.0], [1.098, 3.169, 21.781], [6.67, 4.917, 23.602], [6.345, 4.939, 17.835], [2.049, 2.535, 16.564], [2.532, 4.98, 19.281], [2.563, 3.169, 23.175], [2.514, 1.64, 19.41], [10.24, 8.308, 20.0], [1.09, 6.671, 21.788], [4.948, 8.412, 20.057], [1.088, 10.172, 21.788], [9.14, 6.626, 19.434], [2.559, 10.172, 23.178], [9.105, 8.421, 23.545], [9.852, 3.33, 14.039], [3.67, 6.606, 19.524], [3.854, 1.422, 23.55], [3.82, 3.168, 21.593], [2.352, 1.328, 14.905], [6.339, 6.672, 21.791], [1.418, 4.918, 23.601], [10.475, 8.422, 22.074], [5.23, 4.918, 22.078], [7.787, 8.379, 19.664], [5.428, 9.711, 18.073], [9.254, 8.59, 15.06], [9.061, 10.172, 21.587], [7.736, 5.121, 19.355], [3.058, 10.483, 17.55], [6.665, 8.42, 23.604], [8.65, 1.049, 14.208], [5.078, 1.331, 19.738], [1.412, 1.424, 23.603], [7.952, 4.232, 16.197], [3.626, 3.37, 19.508], [9.776, 2.06, 17.096], [3.858, 4.92, 23.546], [9.104, 1.416, 23.547], [2.621, 10.133, 11.79], [6.324, 8.086, 18.619], [4.021, 0.236, 14.521], [4.561, 3.69, 17.705], [7.1, 4.005, 13.733], [9.361, 0.028, 15.938], [2.642, 8.353, 18.993], [7.742, 6.952, 17.534], [3.165, 4.793, 13.205], [6.251, 8.591, 15.642], [5.635, 1.756, 14.263], [7.823, 7.709, 15.812], [0.663, 7.095, 17.326], [9.609, 3.454, 15.867], [2.844, 6.691, 14.155], [7.875, 1.24, 19.771], [9.862, 7.174, 13.322], [5.151, 6.682, 18.15], [2.569, 5.482, 16.153], [3.417, 3.865, 16.276]]}, "structure_after_r2SCAN": {"cell_angstrom": [10.5, 10.5, 29.0], "elements": "Si O O Si Si Si Si O O Si Si O Si O O O O O O Si O O Si O O O O Si O Si O Si O O O O O O Si O O O Si O Si O Si Si O Si O Si Si O O Si O O O O O O O Si O Si O O O O O O O O O Hf Hf Hf O O O Hf O Hf O Hf O Hf Hf Hf O O O Hf O O Hf Hf O O Hf Hf O O O Hf O O Hf O O Hf O O O O O Hf Hf O O Hf O O Hf O O Hf Hf O O O O O O O O O O O Hf O O O O Ga O O O Lu O O O O Lu Ga O Ga Lu O Lu O O Ga", "tags": "00011000001101010111011001100101111101110100111110001101111001001010101012121222221222212211211211212121112211121121212211221222211121121121112211111111111111111111", "positions_angstrom": [[0.76, 0.581, 6.089], [4.452, 4.374, 8.255], [8.65, 3.185, 6.978], [3.908, 3.543, 12.241], [8.688, 5.372, 10.204], [4.683, 7.5, 6.788], [5.706, 1.906, 6.181], [0.191, 9.733, 6.796], [2.17, 0.05, 5.436], [8.631, 1.666, 6.389], [5.391, 7.227, 11.828], [4.409, 6.982, 10.556], [9.533, 9.768, 7.938], [6.396, 0.756, 16.01], [4.379, 6.017, 6.175], [0.865, 0.985, 13.852], [1.183, 1.844, 7.014], [8.033, 10.312, 11.035], [9.54, 6.097, 11.342], [6.682, 4.317, 12.043], [5.341, 3.475, 5.917], [5.821, 10.128, 9.412], [7.521, 4.782, 14.745], [3.704, 10.429, 7.691], [3.813, 7.754, 8.144], [5.471, 0.325, 11.87], [2.116, 8.323, 10.121], [9.352, 4.511, 7.582], [2.787, 3.875, 6.278], [1.418, 5.518, 16.227], [4.206, 8.718, 5.798], [10.027, 1.728, 13.287], [10.109, 10.151, 9.414], [8.337, 6.087, 14.23], [9.943, 1.394, 11.67], [6.449, 8.37, 11.356], [7.197, 1.58, 5.638], [4.591, 7.698, 13.093], [3.16, 4.412, 9.289], [3.582, 7.984, 15.754], [8.646, 0.603, 7.631], [3.491, 4.001, 10.768], [1.56, 3.396, 7.225], [2.054, 3.38, 8.771], [3.197, 7.264, 9.54], [1.035, 6.094, 14.752], [1.707, 8.843, 11.607], [3.868, 0.693, 11.522], [0.477, 4.354, 16.746], [7.62, 7.162, 7.937], [9.89, 1.242, 5.396], [4.726, 0.668, 8.721], [6.479, 9.893, 10.885], [3.321, 1.957, 12.428], [8.622, 8.436, 7.934], [9.662, -0.044, 10.943], [7.637, 6.515, 9.474], [3.862, 1.196, 9.982], [6.147, 5.821, 12.157], [9.582, 4.357, 9.178], [0.354, 4.46, 6.946], [10.63, 9.351, 11.716], [4.675, 0.869, 5.462], [4.265, 4.461, 6.63], [7.699, 4.208, 10.833], [3.661, 10.243, 6.066], [2.454, 5.866, 9.258], [8.454, 5.859, 7.353], [1.731, 7.667, 12.702], [5.608, 1.663, 7.798], [5.498, 3.206, 11.99], [6.298, 7.531, 7.05], [10.986, 4.492, 19.637], [7.555, 1.036, 23.269], [8.732, 9.935, 17.285], [6.117, 1.035, 21.744], [7.286, 0.761, 17.868], [11.372, 4.53, 21.739], [7.229, 9.784, 21.457], [10.0, 4.529, 23.208], [4.703, 6.29, 21.264], [11.367, 1.034, 21.741], [5.909, 4.49, 19.631], [6.114, 8.036, 21.749], [4.701, 9.788, 21.261], [8.702, 9.783, 22.842], [9.961, 2.775, 21.256], [2.302, 8.468, 17.199], [8.705, 6.282, 22.842], [8.706, 2.78, 22.84], [6.154, 5.001, 15.552], [4.553, 2.624, 14.563], [4.744, 8.04, 23.221], [9.608, 2.764, 19.132], [11.168, 1.319, 19.438], [9.955, 6.285, 21.257], [4.65, 9.755, 19.159], [9.77, 9.619, 19.137], [2.303, 8.035, 23.269], [7.817, 2.679, 18.008], [3.452, 6.285, 22.846], [5.156, 9.38, 15.8], [7.238, 2.783, 21.448], [1.863, -0.212, 15.758], [0.808, 9.744, 17.79], [1.843, 1.06, 17.72], [1.988, 2.782, 21.448], [7.561, 4.531, 23.269], [7.023, 4.604, 17.595], [2.684, 2.308, 16.286], [3.32, 4.594, 19.065], [3.454, 2.782, 22.843], [3.295, 1.329, 19.106], [11.097, 7.989, 19.671], [1.981, 6.284, 21.456], [5.799, 8.039, 19.734], [1.979, 9.786, 21.455], [10.107, 6.228, 19.084], [3.45, 9.786, 22.845], [9.996, 8.035, 23.212], [10.2, 3.245, 13.854], [4.432, 6.218, 19.246], [4.745, 1.035, 23.218], [4.71, 2.781, 21.26], [2.799, 1.189, 14.596], [7.23, 6.286, 21.458], [2.308, 4.532, 23.269], [11.366, 8.035, 21.741], [6.121, 4.532, 21.745], [8.619, 7.946, 19.26], [6.118, 9.328, 17.726], [9.655, 8.425, 14.707], [9.952, 9.785, 21.255], [8.639, 4.82, 18.859], [3.651, 10.084, 17.416], [7.556, 8.034, 23.272], [8.769, 1.038, 14.104], [5.876, 0.928, 19.442], [2.303, 1.038, 23.27], [8.347, 3.959, 15.884], [4.421, 2.99, 19.205], [10.379, 1.814, 16.914], [4.749, 4.534, 23.214], [9.995, 1.029, 23.214], [2.792, 10.051, 11.883], [7.078, 7.713, 18.255], [4.436, 0.062, 14.343], [5.253, 3.324, 17.388], [7.332, 3.773, 13.462], [10.094, -0.172, 15.579], [3.39, 7.955, 18.817], [8.197, 6.703, 17.039], [3.426, 4.638, 13.256], [6.65, 8.451, 15.093], [6.279, 1.493, 14.094], [8.18, 7.579, 15.427], [1.154, 6.712, 17.346], [10.039, 3.21, 15.707], [3.155, 6.58, 14.075], [8.683, 0.863, 19.44], [10.203, 6.88, 13.222], [5.805, 6.322, 17.846], [3.03, 5.195, 16.048], [4.139, 3.702, 15.963]]}, "run_times": ["melt and quench of 2 cells with the learned potential PET-MAD, 64 runs (164 atoms): 2,019 to 6,539 s each on 4 vCPUs (AMD EPYC, Intel Xeon).", "r²SCAN relaxation, 128 runs (164 atoms): 152 to 1,283 s each on 16 vCPUs (AMD EPYC, Intel Xeon).", "HSE06 single point, 3 runs (164 atoms): 629 to 732 s each on 16 vCPUs (AMD EPYC)."]}